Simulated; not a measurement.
{"film": "amorphous In–Ga–Zn oxide (In:Ga:Zn = 2:1:1)", "defect": "one added O", "series": "Added O atoms in amorphous In–Ga–Zn oxide (In:Ga:Zn = 2:1:1), from site to site", "method": "Plane-wave PAW DFT in our DFT code, at the one k-point (¼, ¼, ¼) and at the film's own fixed lattice. r²SCAN found the structures, with the middle of a smooth cutoff at 330 eV in the searches and then at 540 eV. HSE06, DD-PBE0 and HISS are single points at those structures, at 510 eV. DD-PBE0 has 1/ε∞ = 0.267 of exact exchange, by the film's calculated ε∞, and HISS is a double range-separated hybrid. An even number of electrons was relaxed without spin, and then tested for a lower magnetic state in r²SCAN, but in the hybrids only at a peroxide's saddles with a narrow gap. \"HSE06, relaxed\" is no single point, but has each structure converged again in HSE06. At each charge DFT relaxed starting structures about the site. Where a first round of those gave a form of the wanted sort, with an even number of electrons, a learned potential proposed more. The lowest form of that sort was taken, which needn't be the lowest in the cell. Where hops were searched, it then settled, step by step, into any lower minimum that it reaches with its charge kept, either over less than 0.2 eV or, if that minimum is no hop away, by a way no higher than its lowest hop. The film wasn't annealed about it. At −2 the added O is an oxide ion like the rest, and is taken to be the one that is left over when all O are matched to the perfect film's sites by the least movement. At 0 two O are bonded, as a peroxide. The first starts lay within about 3.5 Å of the chosen O, and were followed wherever they relaxed to. The charge −1, which has one hole within 4.2 Å of the added O, was searched from their forms. A single hole counts as trapped if two atoms have at least 0.45 of its spin in r²SCAN, by Hirshfeld's moments. r²SCAN tends to spread a hole, and to distort the film too little about it. It may find none where a hybrid would, and the hybrids' single points may bind one too weakly. That, or a missed form, would make the correlation energy U too low. So a hole was also relaxed in HSE06 directly, with the metals pushed back from one O near the defect, and the spin set there. It began from r²SCAN's lowest minimum, or from the form with no hole, and r²SCAN's starts may include its result. In \"HSE06, relaxed\", levels and comparisons between sites take the lower of the two forms, unless that hole went over 4.2 Å away. Where it's over 0.1 eV the lower, those comparisons leave out the other methods' values that involve this charge, as a film's means always do. They leave out those values in every method where HSE06's hole didn't stay at the defect, and r²SCAN's lies over 0.2 eV above one that spread or went elsewhere. A formation energy has the Fermi level at the same method's conduction edge, counts O from ½O₂ at rest, and has Kumagai and Oba's correction for a charge's images. A level (q/q′) is the Fermi level at which those charges' lowest forms tie. Unless they say otherwise, levels are counted from the same method's conduction edge in the perfect cell, with its atoms at rest, so a positive one is in the band. The valence edge is that cell's highest filled level, and a level under it means that the holes would rather be in the band. Two charges' forms may lie at different places, and what is calculated from both then includes the energy of that move. The edges are from a 2×2×2 mesh through Γ. Electrons that spread over more than a quarter of the atoms are the band's, and give no value. Atoms' charges and spins, lengths and harmonic wavenumbers are r²SCAN's, the last with all but the defect's own atoms held. A free energy adds the ideal gases, those atoms' modes and an O₂'s spin states, less the chosen O's three modes for each O of the film that those atoms include or replace, and no other change in the film's vibrations or edges. To see whether the glass itself had relaxed, each of r²SCAN's forms was undone and relaxed, which can miss a gain. A form one hop away wasn't, and may include one. It's the end of a hop that was recorded, and others may end lower. In, Ga and Zn count as bonded to O, F or N within 2.65, 2.35 and 2.5 Å, and to Cl within 0.35 more. Two anions are bonded within 2.1 Å, or 2.3 with Cl. A metal's count of O leaves out an added O₂. Its bond to O is broken or made if it passes that length by 0.15 Å on both sides. Coordinates are in Å from the middle of the defect's anions, or from the O that has most of a lone hole, as are a form's distances to the chosen site and to other forms. The film's change leaves out any atom that is added or taken out, with its bonds.", "film's_making": "The film is modelled by 8 cubic, periodic and stoichiometric cells of 171 atoms, with no surface and no hydrogen of their own. A learned potential cooled each from a melt, at 10 K/ps from 1,900 to 700 K, at no pressure. r²SCAN relaxed the cells to zero pressure, though a cube keeps a shear stress of about 1 GPa, and aged them: it put a vacancy (neutral, and +2) or a proton at each O, or a hydride beside each metal atom, relaxed, undid that and relaxed again, and kept any form that was over 0.04 eV lower with no O–O or metal–metal bond. A wider search can still find lower ones. A sputtered or ALD film isn't made so, and its structure may differ.", "known_errors": "At 30 sites of ten such defects in three compositions, r²SCAN's search was repeated with up to twice the starts and other random shakes. Of their 55 forms, 51 kept their energy within 0.05 eV. The other four differed by 0.3 to 0.5 eV (20 to 35% of r²SCAN's mean gap), two each way, so a search can miss a lower form. In cells four times as large, relaxed again in r²SCAN at the lower cutoff and with no new search, 55 formation energies moved by 0.13 eV, and 39 levels by 0.12 (root mean squares; both about 9% of that gap). Those of charged added O, of two holes and of two trapped electrons moved by up to 0.5. At the same structures, 16 r²SCAN levels differed in VASP by 0.04 eV, and 47 formation energies by 0.08 (root mean squares; 3 and 6% of that gap). From each method's conduction edge, 27 two-electron levels of added O, and of N, F or Cl in an O's place, lay on average 0.60 eV higher in r²SCAN than in the RPA with G₀W₀'s edge, and 0.42 higher in HSE06 (20 and 14% of G₀W₀'s gap). DD-PBE0's and HISS's differed from the RPA's by 2 and 4% of it (root mean squares).", "lab_check": "No energy or level of this defect in an amorphous film was compared with a measurement, so those and their trends with composition are unchecked. We found no sound measured energy of a peroxide of In, Ga or Zn. In crystals, the enthalpies of making Li₂O₂, SrO₂ and BaO₂ from their metals' oxides and O₂ were compared with measured ones, at 298 K and with r²SCAN's harmonic modes. HSE06's were too high by 0.29 eV for each added O (a root mean square; 49% of their size), which misses our bar of 0.2 eV, DD-PBE0's by 49%, HISS's by 41% and r²SCAN's by 27%. HSE06's changes between metals were off by 17% of the measured changes, within our bar of 50%. HSE06's gap of amorphous InGaZnO₄ is 21% under measured ones, and DD-PBE0's and HISS's are 8 to 9% over.", "cell": {"atoms": "In36 Ga18 Zn18 O99", "side_Å": 12.94, "film's_density_g/cm³": 6.1}, "site": "cell 8, site 147, an O that was chosen at random, apart from its cell's others", "cell's_gap_eV": {"r²SCAN": 1.18, "HSE06": 2.25, "DD-PBE0": 3.1, "HISS": 3.16, "HSE06, relaxed": 2.33}, "calculated_static_permittivity_in_the_correction": 13.8, "charges": [{"charge": "0", "starting_structures": "54", "it_is": "a peroxide ion", "bonds": ["O–O at 1.489 Å"], "its_anions": [{"atom": "O", "its_metals_(and_how_many_O_each_has)": "In at 2.25 Å (5 O), In at 2.30 Å (6 O), In at 2.63 Å (7 O)", "Bader_charge_e": -0.7}, {"atom": "O", "its_metals_(and_how_many_O_each_has)": "In at 2.18 Å (6 O), In at 2.29 Å (6 O), In at 2.30 Å (7 O)", "Bader_charge_e": -0.74}], "from_the_chosen_site_Å": 3.83, "film's_change": {"furthest_move": "In by 0.88 Å", "move_over_0.5_Å": "1 In and 2 O", "bonds_broken": "2 In–O", "bonds_made": "1 In–O"}, "atoms_within_3.5_Å_xyz": "O 0.42 0.52 -0.33; O -0.42 -0.52 0.33; In 1.58 -1.29 1.17; In -0.62 -2.15 -1.11; In -2.43 0.18 1.15; In -0.44 2.59 -0.62; In 0.94 0.20 -2.54; O -1.18 -0.36 -2.51; O -2.28 1.80 -0.16; O 2.01 0.60 2.27; O 1.00 -3.02 0.07; O 1.16 -1.90 -2.37; O 0.36 -1.60 2.84; O -1.24 0.83 2.96; O 0.85 2.27 -2.25; O 3.24 -0.74 0.11", "its_own_atoms'_wavenumbers_cm⁻¹": [866, 462, 360, 345, 278, 234], "formation_energy_eV": {"r²SCAN": 0.79, "HSE06": 1.06, "DD-PBE0": 1.06, "HISS": 1.07, "HSE06, relaxed": 1.05}, "to_add_for_a_free_energy_eV": {"against": "0.2 bar of O₂"}}, {"charge": "−1", "starting_structures": "8, of which 6 spread the hole over many atoms", "its_anions": [{"atom": "O", "its_metals_(and_how_many_O_each_has)": "Ga at 1.91 Å (4 O), Zn at 1.98 Å (5 O), Zn at 2.06 Å (4 O), Ga at 2.18 Å (6 O)", "Bader_charge_e": -1.17, "spin": 0.21}], "atoms_with_at_least_0.1_of_the_hole's_spin": [{"atom": "O", "its_metals_(and_how_many_O_each_has)": "Ga at 2.00 Å (6 O), Ga at 2.03 Å (6 O), In at 2.09 Å (5 O)", "Bader_charge_e": -1.12, "spin": 0.31, "is_the_defect's_own_atom": false}, {"atom": "O", "its_metals_(and_how_many_O_each_has)": "Ga at 1.91 Å (4 O), Zn at 1.98 Å (5 O), Zn at 2.06 Å (4 O), Ga at 2.18 Å (6 O)", "Bader_charge_e": -1.17, "spin": 0.21, "from_the_first_Å": 2.42, "is_the_defect's_own_atom": true}], "from_the_chosen_site_Å": 5.46, "film's_change": {"furthest_move": "O by 1.18 Å", "move_over_0.5_Å": "2 O and 2 Zn", "bonds_broken": "1 In–O, 1 Ga–O and 4 Zn–O", "bonds_made": "1 Ga–O and 3 Zn–O"}, "atoms_within_3.5_Å_xyz": "O 0.00 0.00 0.00; Ga -1.04 -1.37 -0.84; Zn -1.57 0.81 0.89; Zn 0.99 -1.38 1.18; Ga 0.79 1.66 -1.16; O 1.40 -0.07 -1.97; O -2.66 -0.45 -0.41; O 1.93 1.98 0.36; O -0.45 -2.76 0.20; O -1.03 1.63 -2.09; O -0.38 1.75 2.25; O -1.97 -0.97 2.15; O -1.26 -1.08 -2.64; O -0.16 3.29 -0.48; O 1.12 -0.91 3.01; O 2.37 -2.38 0.21; Zn -2.58 0.47 -2.15", "formation_energy_eV": {"r²SCAN": 0.11, "HSE06": 0.61, "DD-PBE0": 0.29, "HISS": 0.36, "HSE06, relaxed": 0.38}, "of_which_the_images'_correction_in_r²SCAN_eV": 0.09, "the_hole_as_it_relaxed_in_HSE06_directly,_with_that_method's_lengths_and_spins": {"its_anions": [{"atom": "O", "its_metals_(and_how_many_O_each_has)": "Ga at 1.89 Å (4 O), Zn at 2.03 Å (4 O), Zn at 2.06 Å (5 O), Ga at 2.33 Å (6 O)", "spin": 0.28}], "atoms_with_at_least_0.1_of_the_hole's_spin": [{"atom": "O", "its_metals_(and_how_many_O_each_has)": "Ga at 1.96 Å (6 O), In at 2.12 Å (6 O), Ga at 2.27 Å (6 O)", "spin": 0.62, "is_the_defect's_own_atom": false}, {"atom": "O", "its_metals_(and_how_many_O_each_has)": "Ga at 1.89 Å (4 O), Zn at 2.03 Å (4 O), Zn at 2.06 Å (5 O), Ga at 2.33 Å (6 O)", "spin": 0.28, "from_the_first_Å": 2.21, "is_the_defect's_own_atom": true}], "from_the_chosen_site_Å": 5.38, "from_the_other_charges'_forms_Å": {"0": 6.0, "−2": 0.2}, "film's_change": {"furthest_move": "O by 1.06 Å", "move_over_0.5_Å": "3 O and 2 Zn", "bonds_broken": "1 Ga–O and 3 Zn–O", "bonds_made": "2 Zn–O"}, "formation_energy_eV": {"HSE06, relaxed": 0.37}, "notes": ["This is from a second start. From the first, which isn't counted, the hole went to an O 7.4 Å away, where it lies 0.14 eV lower."]}}, {"charge": "−2", "starting_structures": "39", "it_is": "an oxide ion", "its_anions": [{"atom": "O", "its_metals_(and_how_many_O_each_has)": "Ga at 1.90 Å (4 O), Zn at 1.94 Å (5 O), Zn at 2.05 Å (4 O), Ga at 2.07 Å (6 O)", "Bader_charge_e": -1.29}], "from_the_chosen_site_Å": 5.48, "film's_change": {"furthest_move": "O by 1.30 Å", "move_over_0.5_Å": "3 O and 2 Zn", "bonds_broken": "1 In–O, 1 Ga–O and 4 Zn–O", "bonds_made": "1 Ga–O and 3 Zn–O"}, "atoms_within_3.5_Å_xyz": "O 0.00 0.00 0.00; Ga -1.00 -1.38 -0.84; Zn -1.52 0.80 0.90; Zn 1.04 -1.35 1.13; Ga 0.83 1.49 -1.17; O 1.53 -0.13 -2.08; O -2.68 -0.58 -0.48; O 2.00 1.91 0.34; O -0.40 -2.78 0.19; O -0.99 1.58 -2.12; O -0.28 1.75 2.32; O -1.93 -1.00 2.15; O -1.17 -1.12 -2.65; O -0.10 3.21 -0.50; O 1.18 -0.95 2.98; Zn -2.54 0.41 -2.16; O 2.43 -2.40 0.18", "its_own_atoms'_wavenumbers_cm⁻¹": [537, 503, 421], "formation_energy_eV": {"r²SCAN": -0.89, "HSE06": -0.99, "DD-PBE0": -1.73, "HISS": -1.9, "HSE06, relaxed": -1.06}, "of_which_the_images'_correction_in_r²SCAN_eV": 0.36, "to_add_for_a_free_energy_eV": {"against": "0.2 bar of O₂", "100 °C": 0.4}}], "between_the_charges'_forms_in_r²SCAN_Å": {"0 and −1": 5.9, "0 and −2": 6.0, "−1 and −2": 0.1}, "levels_from_the_conduction_edge_eV": {"(0/−2)": {"r²SCAN": -0.84, "HSE06": -1.03, "DD-PBE0": -1.4, "HISS": -1.48, "HSE06, relaxed": -1.06}, "(0/−1)": {"r²SCAN": -0.68, "HSE06": -0.45, "DD-PBE0": -0.78, "HISS": -0.7, "HSE06, relaxed": -0.68}, "(−1/−2)": {"r²SCAN": -1.0, "HSE06": -1.6, "DD-PBE0": -2.02, "HISS": -2.26, "HSE06, relaxed": -1.43}}, "those_levels_over_the_valence_edge_eV": {"(0/−2)": {"r²SCAN": 0.34, "HSE06": 1.22, "DD-PBE0": 1.71, "HISS": 1.68, "HSE06, relaxed": 1.27}, "(0/−1)": {"r²SCAN": 0.5, "HSE06": 1.8, "DD-PBE0": 2.33, "HISS": 2.46, "HSE06, relaxed": 1.65}, "(−1/−2)": {"r²SCAN": 0.18, "HSE06": 0.64, "DD-PBE0": 1.08, "HISS": 0.9, "HSE06, relaxed": 0.89}}, "correlation_energy_U,_the_second_electron's_level_less_the_first's_eV": {"r²SCAN": -0.32, "HSE06": -1.16, "DD-PBE0": -1.24, "HISS": -1.56, "HSE06, relaxed": -0.75}, "stablest_of_these_charges_at_the_conduction_edge,_before_any_hop": {"r²SCAN": "−2", "HSE06": "−2", "DD-PBE0": "−2", "HISS": "−2", "HSE06, relaxed": "−2"}, "those_methods_agree_on_it": true, "notes": ["At charge 0, the film doesn't go back once the defect is undone, but in r²SCAN stays 0.21 eV over where it began.", "At charge −1, the film doesn't go back once the defect is undone, but in r²SCAN stays 0.10 eV over where it began.", "At charge −2, the film doesn't go back once the defect is undone, but in r²SCAN stays 0.10 eV over where it began."], "note_on_the_runs": "A run of rough relaxations has up to four, with the time of all and the steps of the longest.", "run_times": ["rough r²SCAN relaxations of a search, in our DFT code, 36 runs (171 to 172 atoms): 124 to 2,932 s each on 4 vCPUs (AMD EPYC, Intel Xeon).", "relaxations with a learned potential, and not DFT, 2 runs (172 atoms): 7 s each on one shared H100.", "r²SCAN relaxation and single point, in our DFT code, 7 runs (171 to 172 atoms): 179 to 782 s each on 8 vCPUs (AMD EPYC, Intel Xeon).", "single points in HSE06, DD-PBE0, HISS, with the search for lower states, in our DFT code, 3 runs (172 atoms): 41 to 123 s each on one H100.", "HSE06 relaxation and single point, in our DFT code, 5 runs (172 atoms): 27 to 84 s each on one H100.", "r²SCAN force constants by finite differences, in our DFT code, 3 runs (171 to 172 atoms): 178 to 327 s each on 8 vCPUs (AMD EPYC).", "the molecule O₂ in each method, in our DFT code (2 atoms): 291 s on 8 vCPUs (AMD EPYC).", "rough r²SCAN relaxations of a search, in our DFT code (171 atoms): 51 s on 8 vCPUs (AMD EPYC).", "single points in HSE06, DD-PBE0, HISS, with the search for lower states, in our DFT code (171 atoms): 50 s on one H200.", "HSE06 relaxation and single point, in our DFT code (171 atoms): 29 s on one H200.", "single points in r²SCAN, HSE06, DD-PBE0, HISS, with the search for lower states, in our DFT code (171 atoms): 142 s on one H100.", "single points in HSE06, with the search for lower states, in our DFT code (171 atoms): 44 s on one H200."]}